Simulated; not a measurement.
{"formula": "La4InSbS9", "space_group": "P4_12_12", "property": "the gap in a hybrid made for molecules, with unscreened exchange at long range", "method": {"name": "a long-range corrected hybrid, starting from the crystal as relaxed in r²SCAN", "program": "dft", "settings": {"hybrid": "CAM-B3LYP"}, "run_in": "CAM-B3LYP", "as_run": ["The DFT code calculated the crystal as relaxed in r²SCAN, with no atom moved, in CAM-B3LYP, which has 19% exact exchange at short range and 65% at long range, with parameters fitted to molecules."], "in_general": "CAM-B3LYP (Yanai et al., 2004) and LC-ωPBE (Vydrov and Scuseria, 2006) lack a crystal's screening. Spin–orbit coupling and zero-point motion are left out. Allowing for those, in our tests CAM-B3LYP's gaps were 1 to 3 eV too wide in semiconductors and main-group oxides, and LC-ωPBE's 4 to 5, reaching 5 and 7 with partly filled d shells. CAM-B3LYP was within about 1 eV in alkali halides and alkaline-earth fluorides. The DFT code gives the levels and the moments. Our own scripts find the band edges, taking levels between the k-mesh's points from a like hybrid of shorter range."}, "notes": ["The DFT code calculated the crystal as relaxed in r²SCAN, with no atom moved, in CAM-B3LYP, which has 19% exact exchange at short range and 65% at long range, with parameters fitted to molecules."], "values": {"band_gap_by_CAM-B3LYP_in_eV": 6.0}, "structure": {"cell": {"a": 10.36, "c": 28.413}, "sites": [["La", "8b", 0.0007, 0.2333, 0.1991], ["La", "8b", 0.0101, 0.351, 0.0517], ["La", "8b", 0.0566, 0.7279, 0.9072], ["La", "8b", 0.06, 0.2748, 0.9105], ["In", "8b", 0.0122, 0.7966, 0.0468], ["Sb", "8b", 0.0085, 0.1346, 0.6935], ["S", "4a", 0.1813, 0.1813, 0], ["S", "4a", 0.8095, 0.8095, 0], ["S", "8b", 0.0033, 0.6049, 0.0981], ["S", "8b", 0.0001, 0.4967, 0.717], ["S", "8b", 0.0049, 0.983, 0.103], ["S", "8b", 0.0108, 0.1727, 0.7877], ["S", "8b", 0.0194, 0.8134, 0.8001], ["S", "8b", 0.1744, 0.7017, 0.626], ["S", "8b", 0.1869, 0.2991, 0.1273], ["S", "8b", 0.1941, 0.7982, 0.5049]], "relaxed_in": "r²SCAN", "starting_structure": "a measured one from the Crystallography Open Database"}, "notes_on_the_results": {"notes": ["Band gap (CAM-B3LYP): 6.00 eV, direct, at Γ. r²SCAN's own gap is 2.66 eV, from Γ to M, and its least direct gap is 2.68 eV."]}, "run_times": {"this_calculation": ["CAM-B3LYP single point (120 atoms, 4 k-points): 20 h on 32 vCPUs (Intel Xeon)."]}}